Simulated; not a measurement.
{"formula": "Hf6MnSb2", "space_group": "P-62m", "property": "electric field gradients and quadrupole couplings", "method": {"name": "r²SCAN", "program": "dft", "known_error": "In our tests on 74 crystals, none a known magnet or with a U, 83 quadrupole couplings lay typically 10% from the measured ones, but small ones can be far off, and in four salts with nearly degenerate d orbitals Fe's Mössbauer splittings were mostly 1.6 to 3 times too large."}, "notes": ["The gradients are for atoms at rest. Vzz is the tensor's principal value of largest size. A coupling is the size of eQVzz/h, for the isotope's tabulated quadrupole moment Q (Stone, IAEA, INDC(NDS)-0833, 2021). A site's number counts its element's sites in the structure's order.", "Spin–orbit coupling is left out, which can move the gradients at and beside Hf and Sb. In our tests it moved some heavy elements' by next to nothing, and Bi's in Bi₂Se₃ by over half.", "The remaining notes are on the crystal's structure and ground state.", "r²SCAN can give a metal moments that are too large, or that the real one lacks, and can choose the wrong order."], "caution": "Some of these results are doubtful; see the notes after them.", "structure": {"cell": {"a": 7.664, "c": 3.696}, "sites": [["Hf", "3f", 0.3961, 0, 0], ["Hf", "3g", 0.7583, 0, 0.5], ["Mn", "1a", 0, 0, 0], ["Sb", "2d", "1/3", "2/3", 0.5]], "relaxed_in": "r²SCAN", "starting_structure": "a calculated one from the Open Quantum Materials Database"}, "values": {"sites": {"Hf1": {"Vzz_1e21_V_per_m2": -17.0, "asymmetry": 0.77, "isotope": "177Hf", "quadrupole_coupling_size_MHz": 1382, "highest_NQR_line_MHz": 277}, "Hf2": {"Vzz_1e21_V_per_m2": -5.05, "asymmetry": 0.12, "isotope": "177Hf", "quadrupole_coupling_size_MHz": 411, "highest_NQR_line_MHz": 88.0}, "Mn": {"Vzz_1e21_V_per_m2": 2.88, "asymmetry": 0.07, "isotope": "55Mn", "quadrupole_coupling_size_MHz": 23.0, "highest_NQR_line_MHz": 6.88}, "Sb": {"Vzz_1e21_V_per_m2": -0.58, "asymmetry": 0.29, "Vzz_axis": "along c", "isotope": "121Sb", "quadrupole_coupling_size_MHz": 7.56, "highest_NQR_line_MHz": 2.23}}}, "ground_state": {"method": "r²SCAN", "program": "dft", "energy_above_hull_meV_per_atom": 0, "magnetic_order": "antiferromagnetic"}, "notes_on_the_results": {"notes": ["By Löwdin's projections, Sb's p orbital along the axis of Vzz holds 1.23 electrons, and the two across it 1.25 each on average. These counts move charge from anions to cations, so they compare only between sites with like neighbours, and to about 0.03 electron. In our tests an imbalance of under 0.2 electron followed the gradient poorly.", "At Hf1, Hf2 and Mn, a coarser mesh of k-points may change the gradient by up to a quarter, or by 0.04 × 10²¹ V/m² where it is small.", "The gradients are those of the magnetic state, whose order, uneven filling of the orbitals or slight distortion can give a site a gradient or an asymmetry that the structure's symmetry forbids. Where it makes a site's atoms differ, the largest is given. Vzz runs from −17.0 to −16.4 at Hf1 and from −5.05 to −4.83 at Hf2. An NQR line leaves out the hyperfine field of that order, which would split it."]}, "run_times": {"this_property": ["r²SCAN single point with electric field gradients, 2 runs (18 atoms, spin-polarised): 2.2 min (240 k-points) and 3.8 min (504 k-points) on 16 vCPUs (AMD EPYC).", "r²SCAN single point (18 atoms, 312 k-points, spin-polarised): 3.1 min on 16 vCPUs (AMD EPYC).", "Together these used 2.4 vCPU-hours."]}}